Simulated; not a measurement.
{"formula": "LaZrTe3", "space_group": "C2/m", "property": "magnetic ground state among collinear orders", "method": {"name": "r²SCAN+rVV10", "program": "dft", "known_error": "On metals with no moment on V to Ni or in an f shell in our tests, it told rightly whether a magnet has a net moment or is an antiferromagnet in 4 of 7, gave moments to 7 of 18 that have no magnetic order, and made weak magnets' moments several times too large. Its competing phases and elements may have used any of our builds. Put on one zero, their energies agreed within 0.13 meV per atom in nine of ten, but about one magnetic run in fifty ended in another state."}, "notes": ["The moments are spins alone, and a site's is that within a sphere whose radius is about 0.4 of its atom's shortest bond.", "The values with spin–orbit coupling rest on a further run, with no atom moved and the spins started along c. All the others leave it out.", "r²SCAN+rVV10 can give a metal moments that are too large, or that the real one lacks, and can choose the wrong order."], "caution": "Some of these results are doubtful; see the notes after them.", "values": {"magnetic_order": "antiferromagnetic", "kind_of_order_is_decided_in_this_method": false, "net_moment_μB_per_formula_unit": 0.0, "site_moments_μB": {"Zr": [0.48, -0.48]}, "with_spin_orbit": {"sizes_of_spin_moments_μB": {"Zr": 0.48}}, "without_it_on_the_same_k_points": {"sizes_of_spin_moments_μB": {"Zr": 0.48}}, "list_of_orders": [{"order": "the ground state's order (spins opposed in none of the Zr–Zr pairs at 3.55 Å, none at 6.55 Å and all at 7.70 Å)", "energy_meV_per_magnetic_atom": -3.7}, {"order": "spins opposed in none of the Zr–Zr pairs at 3.55 Å, all at 6.55 Å and all at 7.70 Å", "energy_meV_per_magnetic_atom": -0.8}, {"order": "parallel spins", "energy_meV_per_magnetic_atom": 0}, {"order": "spins opposed in none of the Zr–Zr pairs at 3.55 Å, all at 6.55 Å and none at 7.70 Å", "energy_meV_per_magnetic_atom": 0.4}]}, "structure": {"cell": {"a": 15.658, "b": 4.202, "c": 11.575, "beta": 125.22}, "sites": [["La", "4i", 0.0867, 0, 0.4174], ["Zr", "4i", 0.2522, 0, 0.8782], ["Te", "4i", 0.1007, 0, 0.9476], ["Te", "4i", 0.3304, 0, 0.6987], ["Te", "4i", 0.3884, 0, 0.3315]], "relaxed_in": "r²SCAN+rVV10", "starting_structure": "a calculated one from the Alexandria database"}, "ground_state": {"method": "r²SCAN+rVV10", "program": "dft", "energy_above_hull_meV_per_atom": 64}, "notes_on_the_results": {"notes": ["By their coarse meshes of k-points, the list's energies can be several meV off.", "The magnetic order is undecided, since the lowest states are too close to rank with confidence. One of them has a net moment of 0.8 μB per formula unit, and the values are for another. Spins are parallel out to 6.92 Å, and opposed in all of the Zr–Zr pairs at 7.70 Å and in none at 7.78 Å. The spins form (001) layers 2.3 to 7.2 Å apart, two up and two down.", "This is the lowest state found from 14 collinear starts. The list's distances and energies, per Zr, are from rougher runs with fewer k-points, on the structure relaxed from parallel spins. With the full k-points, and relaxed only where that promised a gain, this state lies 1.8 meV per Zr below parallel spins. Relaxing this order promised next to no gain, so its structure is the one to which the parallel start relaxed. The list leaves out further states, from +8.6 up."]}}